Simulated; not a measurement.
{"formula": "W4Mo3", "space_group": "C2/m", "property": "plasma frequency and Fermi velocity", "method": {"name": "r²SCAN", "program": "The DFT code and BoltzTraP2 26.3.1", "known_error": "In our tests on 28 metals, its plasma frequencies missed the measured ones by 13% in the median and were mostly too high, most of all in the magnets Fe and FeSn, at 1.7 and 2.6 times the measured."}, "notes": ["BoltzTraP2 interpolated the bands from 3883 irreducible k-points. The sums over the Fermi surface are at 300 K, without spin–orbit coupling. The plasma frequency is Drude's, unscreened. All electrons are taken to have one mean free path λ, which isn't calculated. Correlations that make electrons heavier are left out."], "values": {"plasma_frequency_eV": 7.25, "rms_fermi_velocity_1e5_m_per_s": 8.49, "resistivity_times_mean_free_path_1e-16_ohm_m2": 8.31, "lowest_plasma_frequency_eV": 7.06, "highest_plasma_frequency_eV": 7.37, "resistivity_times_mean_free_path_along_best_axis_1e-16_ohm_m2": 8.12, "resistivity_times_mean_free_path_along_worst_axis_1e-16_ohm_m2": 8.45}, "structure": {"cell": {"a": 9.483, "b": 4.469, "c": 5.244, "beta": 95.81}, "sites": [["W", "4i", 0.1431, 0, 0.5717], ["W", "4i", 0.4293, 0, 0.7147], ["Mo", "2a", 0, 0, 0], ["Mo", "4i", 0.2853, 0, 0.1432]], "relaxed_in": "r²SCAN", "starting_structure": "a calculated one from the Alexandria database"}, "ground_state": {"method": "r²SCAN", "program": "dft", "energy_above_hull_meV_per_atom": 5, "magnetic_order": "none"}, "notes_on_the_results": {"notes": ["The plasma frequency is 7.37 eV at 5° from [101], 7.32 along b and 7.06 at 28° from [10−1], with a root mean square of 7.25. On their own k-mesh, these sums have 0.44 states per eV and atom at the Fermi level.", "The resistivity times λ is 8.12 × 10⁻¹⁶ Ω m² at 17° from the normal to the bc plane, 8.37 along b and 8.45 at 17° from c, with a harmonic mean of 8.31."]}, "run_times": {"this_property": ["r²SCAN single point with band energies, 9 runs (7 atoms, 486 k-points): from 7 s (bands at 186 k-points) to 17 s (bands at 1,294 k-points) on 16 vCPUs (AMD EPYC), summing to 1.8 min.", "BoltzTraP2, band interpolation and Boltzmann transport, 3 runs (7 atoms, 6 bands): from 12 s (186 irreducible k-points) to 19 s (550 irreducible k-points) on 4 vCPUs (Intel Xeon), summing to 48 s.", "BoltzTraP2, band interpolation and Boltzmann transport (7 atoms, 6 bands, 3,883 irreducible k-points): 54 s on 32 vCPUs (Intel Xeon).", "Together these used 61 vCPU-minutes."]}}